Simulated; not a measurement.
{"formula": "NaBrF4", "space_group": "I4/mcm", "property": "band gap under pressure", "method": {"name": "r²SCAN, from cells of slightly less and more volume with the shape and atoms relaxed, at 0 K", "program": "dft", "known_error": "In our tests of r²SCAN on nine mostly stiff crystals without moments, the gap's dE/d ln V was on average 1.0 eV from the measured one and its dE/dP 7 meV per GPa, though a soft crystal's error per GPa can be many times that."}, "notes": ["The remaining notes are on the crystal's structure and ground state.", "The gap of a halide in r²SCAN is typically 25 to 35% too narrow, by our tests."], "caution": "Some of these results are doubtful; see the notes after them.", "structure": {"cell": {"a": 5.735, "c": 10.331}, "sites": [["Na", "4a", 0, 0, 0.25], ["Br", "4d", 0, 0.5, 0], ["F", "16l", 0.1656, 0.6656, 0.1326]], "relaxed_in": "r²SCAN", "starting_structure": "a calculated one from the Materials Project"}, "values": {"gap_slope_with_pressure_meV_per_GPa": 6.6, "gap_slope_with_log_volume_eV": -0.22, "least_direct_gap_slope_with_log_volume_eV": -0.22, "hydrostatic_bulk_modulus_GPa": 33.7}, "ground_state": {"method": "r²SCAN", "program": "dft", "energy_above_hull_meV_per_atom": 0, "band_gap_eV": 3.55, "magnetic_order": "none"}, "notes_on_the_results": {"notes": ["With 2% less and more volume (steps of 0.02 in ln V), and the shape and atoms relaxed, the pressure changes by +0.72 and −0.63 GPa, which is a bulk modulus of 33.7 GPa. Each 1% of volume changes a by 0.37% and c by 0.25%.", "The r²SCAN gap changes by +4 meV when squeezed and by −5 meV when stretched, so dE/d ln V is −0.22 eV and dE/dP is 6.6 meV per GPa.", "The gap stays direct, so the least direct gap has nearly the same slope.", "A slope of under 1 eV in the volume is within the method's error, so even its sign is unsure."]}, "run_times": {"this_property": ["r²SCAN relaxation in a fixed cell, 7 runs (12 atoms, 245 k-points): from 9 s (1 step) to 20 s (2 steps) on 16 vCPUs (Intel Xeon), summing to 89 s.", "r²SCAN single point with band energies, 3 runs (12 atoms, 75 k-points, bands at 38 k-points): 10 s each on 4 vCPUs (Intel Xeon), summing to 30 s.", "Together these used 26 vCPU-minutes."]}}